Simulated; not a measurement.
{"formula": "Y4RhZn2Al", "space_group": "R-3m", "property": "surface energy and work function", "of": {"face": "(1 0 -1 1)", "terminations": ["Y, with Zn at 0.54 Å, Y at 1.07 Å and Rh at 1.58 Å beneath it as cut", "Al, with Y at 0.55 Å beneath it as cut"]}, "method": {"name": "r²SCAN on a slab", "program": "dft", "known_error": "In our r²SCAN tests, work functions were 0.2 eV too low on average and up to 0.7 (37 faces of 16 crystals), and five elements' mean surface energies within 21% of measurement; compounds' are untested."}, "notes": ["The surface stress is rough: in our test on one face of a metal, it went from 0.8 to 1.9 N/m with the mesh and the thickness.", "The cut breaks 14.5 Y–Zn (2.98 to 3.16 Å), 9.7 Y–Al (3.11 to 3.16 Å), 9.7 Y–Y (3.42 to 3.52 Å) and 4.8 Y–Rh (3.03 Å) bonds per nm², for the two new faces together.", "The slab's two sides differ, so its energy and stress are their means, and any pair of numbers is in the order of the terminations.", "The slab is bare and stoichiometric. A learned potential (PET-OMat) chose its cut and starting positions, from which r²SCAN relaxed it, with its middle held. A reconstruction may have been missed, and no other thickness was tried."], "values": {"mean_surface_energy_J_per_m2": 1.34, "work_function_eV": [3.14, 3.73], "mean_tensile_surface_stress_averaged_over_directions_N_per_m": 0.9, "outer_atoms_move_out_from_slab_middle_A": [{"Y": -0.2}, {"Al": -0.23}]}, "structure": {"cell": {"a": 5.004, "c": 24.413}, "sites": [["Y", "6c", 0, 0, 0.1193], ["Y", "6c", 0, 0, 0.3706], ["Rh", "3a", 0, 0, 0], ["Zn", "6c", 0, 0, 0.2439], ["Al", "3b", 0, 0, 0.5]], "relaxed_in": "r²SCAN", "starting_structure": "a calculated one from the Alexandria database", "slab": {"atoms": 24, "thickness_A": 12.8, "surface_cell": {"a": 5.0, "b": 8.64, "gamma": 106.8}}}, "ground_state": {"method": "r²SCAN", "program": "dft", "energy_above_hull_meV_per_atom": 28, "magnetic_order": "none"}, "notes_on_the_results": {"notes": ["Another cut of this face gives 1.31 J/m²."]}, "run_times": {"this_property": ["The learned potential PET-OMat, first guess at the structure, which DFT may not use (8 atoms): 9 s on 4 vCPUs (AMD EPYC).", "The learned potential PET-OMat, screening and relaxations of candidate slabs, 4 runs (at most 112 atoms): from 23 s (1 face) to 3.6 min (14 faces) on 16 vCPUs, summing to 5.2 min.", "r²SCAN relaxation in a fixed cell, 5 runs (cell with vacuum, 5 steps): from 25 s (16 atoms, 64 k-points) to 93 s (24 atoms, 64 k-points) on 16 vCPUs (Intel Xeon), summing to 5.6 min.", "r²SCAN single point, 9 runs: from 17 s (16 atoms, 121 k-points, cell with vacuum) to 1.8 min (48 atoms, 44 k-points, cell with vacuum) on 16 vCPUs (Intel Xeon), summing to 9.1 min.", "r²SCAN single point (8 atoms, 968 k-points): 48 s on 4 vCPUs (Intel Xeon).", "Together these used 5.4 vCPU-hours.", "These runs were for 5 cuts of its faces together."]}}